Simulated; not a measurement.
{"formula": "InAl2N3", "space_group": "Cc", "property": "spin–orbit splittings at the band edges", "method": {"name": "r²SCAN with spin–orbit coupling", "program": "dft", "known_error": "In our tests on 11 semiconductors with no atom heavier than tellurium, r²SCAN's split-off energies were typically 5% under the measured ones (in Carrier and Wei, arXiv:cond-mat/0403409), while its gaps are usually too narrow, and its spin splittings have had only one test against measurement (Sakano et al., arXiv:1205.3005)."}, "notes": ["The bands, and so the gap, were made self-consistent with spin–orbit coupling, with no atom moved.", "Coordinates of k are in the reciprocal axes of the conventional cell.", "The remaining notes are on the crystal's structure and ground state.", "The gap in r²SCAN is typically 20 to 30% too narrow, by our tests."], "structure": {"cell": {"a": 5.59, "b": 9.73, "c": 5.554, "beta": 108.9}, "sites": [["In", "4a", 0, 0.0875, 0], ["Al", "4a", 0.0003, 0.4175, 0.9971], ["Al", "4a", 0.4979, 0.2444, 0.9965], ["N", "4a", 0.3524, 0.3987, 0.0962], ["N", "4a", 0.3589, 0.2309, 0.6312], ["N", "4a", 0.407, 0.0811, 0.1343]], "relaxed_in": "r²SCAN", "starting_structure": "a calculated one from the Alexandria database"}, "values": {"r²SCAN_gap_without_the_coupling_eV": 2.49, "r²SCAN_gap_with_the_coupling_eV": 2.48, "valence_top_at": "near k = (0, 0.83, 0)", "conduction_bottom_at": "Γ", "valence_spin_splitting_meV": 5, "conduction_spin_splitting_meV": 0, "conduction_spin_splitting_coefficient_α_eV_Å": "under 0.05"}, "ground_state": {"method": "r²SCAN", "program": "dft", "energy_above_hull_meV_per_atom": 50, "magnetic_order": "none"}, "notes_on_the_results": {"notes": ["Without the coupling, neither edge is a threefold level that lies clear of the other bands, so no split-off energy is given.", "Spins at the valence edge: the band's two branches lie 4.8 meV apart. The edge lies 0.108 Å⁻¹ from the zone-boundary point k = (0, 1, 0), where time reversal makes them meet, and 4.9 meV higher than the band there. That is more than the splitting, so the edge has been moved by something else, and no linear coefficient describes it. Close to that point the band's branches part by 2αk, with α of 0.11 eV Å roughly along [1 0 1], under 0.05 along [0 1 0], and next to nothing at right angles to both, which doesn't count as the edge's.", "Spins at the conduction edge: the band's two branches lie within 1 meV of each other. Near Γ they have no splitting that is linear in k, or one with a coefficient under 0.05 eV Å.", "The remaining notes are on the crystal's structure and ground state.", "Another structure of this formula, one from the Materials Project in space group Cmc2_1, lies 42 meV per atom below the crystal."]}, "run_times": {"this_property": ["r²SCAN+SOC single point with band energies (12 atoms, 4×4×4 k-mesh, with a search for the band edges over many further k-points): 18 s on 16 vCPUs (AMD EPYC)."]}}